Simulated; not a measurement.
{"formula": "ZnSc2S4", "space_group": "Fd-3m", "property": "Raman spectrum", "method": {"name": "harmonic modes at Γ, from force constants, Born charges and Raman tensors by perturbation theory in r²SCAN, with Placzek's formula for a powder's areas at 532 nm and 300 K, off resonance", "program": "The DFT code, with our own scripts for the modes, their symmetries and their areas", "known_error": "In our tests on 40 insulators, half of 110 measured Raman lines were met within 1.4%, and nine in ten within 7%; the line of largest area was the one that is measured strongest in 8 of 10 crystals (whose spectra we took from memory), and no efficiency was set against a measured one."}, "notes": ["Strongest means of largest area. Widths aren't calculated, and a narrow line may stand taller.", "Only a few kinds of bond are examined in naming a mode's motion, so it may also stretch others."], "caution": "Some of these results are doubtful; see the notes after them.", "values": {"lines_allowed_by_symmetry": 5, "strongest_line_cm-1": 214, "strongest_line_percent_of_area": 83, "strongest_line_efficiency_1e-9_per_cm_per_sr": 920, "total_efficiency_1e-9_per_cm_per_sr": 1100, "lines": [{"frequency_cm-1": 131, "symmetry": "T2g", "area_percent_of_strongest": 2, "kinetic_energy_and_motion": "Zn 91%"}, {"frequency_cm-1": 214, "symmetry": "Eg", "area_percent_of_strongest": 100, "kinetic_energy_and_motion": "S 100%"}, {"frequency_cm-1": 264, "symmetry": "T2g", "area_percent_of_strongest": 2, "kinetic_energy_and_motion": "S 95%"}, {"frequency_cm-1": 316, "symmetry": "T2g", "area_percent_of_strongest": 5, "kinetic_energy_and_motion": "S 96%; stretches Zn–S"}, {"frequency_cm-1": 367, "symmetry": "A1g", "area_percent_of_strongest": 11, "kinetic_energy_and_motion": "S 100%; stretches Zn–S"}], "optical_modes_by_where_symmetry_allows_them": {"Raman": "A1g + Eg + 3T2g", "infrared": "4T1u", "neither Raman nor infrared": "2A2u + 2Eu + T1g + 2T2u"}, "mean_electronic_permittivity": 6.79}, "structure": {"origin_choice": 2, "cell": {"a": 10.491}, "sites": [["Zn", "8a", 0.125, 0.125, 0.125], ["Sc", "16d", 0.5, 0.5, 0.5], ["S", "32e", 0.2545, 0.2545, 0.2545]], "relaxed_in": "r²SCAN", "starting_structure": "a calculated one from the Materials Project"}, "ground_state": {"method": "r²SCAN", "program": "dft", "energy_above_hull_meV_per_atom": 3, "magnetic_order": "none"}, "notes_on_the_results": {"notes": ["With a least direct gap of only 0.93 eV in r²SCAN, the Raman strengths are rough, and in our test a gap of 1.2 eV gave ZnO the wrong strongest line. They grow fast as a gap narrows, so any error in the gap shows in them, and a laser of 2.33 eV that is near the real gap, or above it, gives other strengths, by resonance.", "A separate calculation of its harmonic spectrum, by frozen waves, found no imaginary mode at its own wavevectors.", "The remaining notes are on the crystal's structure and ground state.", "Learned potentials relaxed some other structures of this formula and put them higher, and DFT didn't calculate them, so one may still be lower.", "At its size, the gap in r²SCAN is typically 20 to 40% too narrow, by our tests, and can be under half the real one."]}, "run_times": {"this_property": ["r²SCAN DFPT Γ-point phonons, permittivity and Born charges with their ground state (14 atoms, 5×5×5 k-mesh, further k-points of its own for the field's response): 49 s on 16 vCPUs (AMD EPYC).", "r²SCAN DFPT Raman tensors and χ⁽²⁾ with their ground state (14 atoms, 3×3×3 k-mesh, 6×6×6 k-mesh for the density and further k-points of its own for the field's response): 1.7 min on 16 vCPUs (AMD EPYC).", "Together these used 40 vCPU-minutes."]}}